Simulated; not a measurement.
{"formula": "KSr(BH4)3", "space_group": "Pna2_1", "property": "band gap", "method": {"name": "HSE06, without phonons or spin–orbit coupling, but for the values that name the coupling", "program": "dft"}, "notes": ["HSE06's band edges were sought on its k-mesh, at points where the ground state's bands lie at or near their edges, and where its own levels pointed to a narrower gap. So a place that symmetry doesn't fix is usually taken from those bands, and is only rough.", "Coordinates of k are in the reciprocal axes of the conventional cell."], "caution": "The crystal's structure or ground state is in some doubt; see the notes after the results.", "structure": {"cell": {"a": 8.133, "b": 8.059, "c": 11.247}, "sites": [["K", "4a", 0.025, 0.0084, -0.0176], ["Sr", "4a", 0.0312, 0.4959, 0.2523], ["B", "4a", 0.0594, 0.3961, 0.5138], ["B", "4a", 0.1522, 0.8282, 0.7066], ["B", "4a", 0.2536, 0.7823, 0.3169], ["H", "4a", 0.0004, 0.7059, 0.0811], ["H", "4a", 0.0509, 0.5163, -0.0248], ["H", "4a", 0.0111, 0.8015, 0.6759], ["H", "4a", 0.2077, 0.7433, 0.2178], ["H", "4a", 0.1811, 0.7066, 0.395], ["H", "4a", 0.1525, 0.9516, 0.7691], ["H", "4a", 0.1329, 0.3231, 0.435], ["H", "4a", 0.1565, 0.483, 0.5687], ["H", "4a", 0.1005, 0.2495, 0.8249], ["H", "4a", 0.2312, 0.9313, 0.3293], ["H", "4a", 0.2627, 0.3525, 0.1186], ["H", "4a", 0.2904, 0.2116, 0.262]], "relaxed_in": "r²SCAN", "starting_structure": "a calculated one from the Materials Project"}, "values": {"band_gap_eV": 7.42, "gap_type": "direct", "valence_top_at": "near k = (0, 0.11, 0)", "conduction_bottom_at": "near k = (0, 0.11, 0)", "least_direct_gap_eV": 7.42, "band_gap_with_spin_orbit_eV": 7.42}, "ground_state": {"method": "r²SCAN", "program": "dft", "energy_above_hull_meV_per_atom": 0, "band_gap_eV": 6.59, "magnetic_order": "none"}, "notes_on_the_results": {"notes": ["Spin–orbit coupling doesn't change the gap in r²SCAN on this structure, and so is taken not to change HSE06's.", "The remaining notes are on the crystal's structure and ground state.", "The crystal's relaxation moved far from the starting structure."], "on_the_method": {"known_error": "In our tests on 19 crystals other than halides to which it gave over 6 eV, HSE06 missed the measured gap, mostly an edge of absorption, by 0.65 eV on average, and was usually too narrow."}}, "run_times": {"this_property": ["HSE06 single point with band energies (68 atoms, 8 k-points, bands at 6 k-points): 50 s on 32 vCPUs (AMD EPYC).", "r²SCAN+SOC single point with band energies (68 atoms, 18 k-points, with a search for the band edges over many further k-points): 2.9 min on 16 vCPUs (AMD EPYC).", "Together these used 73 vCPU-minutes.", "Of these, the runs added for a study of the band edges with spin–orbit coupling (methods run: r²SCAN+SOC) used 47 vCPU-minutes.", "A calculation may also rest on runs that weren't added for it."]}}